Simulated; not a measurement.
{"formula": "Rb5Li6B11O22", "space_group": "C2", "property": "an insulator's gap by self-consistent GW, the same whatever the starting functional", "method": {"name": "QSGW, starting from the crystal as relaxed in r²SCAN", "program": "VASP 6.6.1; our DFT code", "as_run": ["QSGW, by VASP on top of our DFT code's G₀W₀, on the structure that r²SCAN relaxed in our DFT code, without spin–orbit coupling or phonons. Starting from HSE06, the levels and orbitals are iterated in both G and the screening."], "by_quantity": ["band gap, least direct gap: QSGW"], "in_general": "Quasiparticle self-consistent GW iterates the levels and orbitals until they reproduce themselves, so it doesn't depend on the starting functional. Its screening lacks the attraction between electrons and holes and is too weak, so its gaps were 0.55 eV wider than measured ones on average over 154 crystals (Großmann and colleagues, 2025). Spin–orbit coupling and phonons, which both narrow gaps, are left out. Our DFT code calculates the first step and VASP the further cycles. Our own scripts extrapolate the first step in plane waves and k-points, add the cycles' change, corrected for their coarse mesh, and interpolate onto denser bands."}, "notes": ["QSGW, by VASP on top of our DFT code's G₀W₀, on the structure that r²SCAN relaxed in our DFT code, without spin–orbit coupling or phonons. Starting from HSE06, the levels and orbitals are iterated in both G and the screening."], "structure": {"cell": {"a": 11.636, "b": 7.111, "c": 13.756, "beta": 106.98}, "sites": [["Rb", "2a", 0, 0, 0], ["Rb", "4c", 0.1795, 0.145, 0.7873], ["Rb", "4c", 0.2019, 0.3383, 0.4112], ["Li", "4c", 0.0805, 0.5249, 0.5946], ["Li", "4c", 0.2084, 0.3115, 0.046], ["Li", "4c", 0.2254, 0.6758, 0.7678], ["B", "2b", 0, 0.1488, 0.5], ["B", "4c", 0.0053, 0.8547, 0.4093], ["B", "4c", 0.0127, 0.7161, 0.7654], ["B", "4c", 0.0485, 0.4173, 0.164], ["B", "4c", 0.1457, 0.5602, 0.9257], ["B", "4c", 0.1572, 0.9091, 0.3162], ["O", "2b", 0, 0.3376, 0.5], ["O", "2b", 0, 0.7477, 0.5], ["O", "4c", 0.0462, 0.0453, 0.5892], ["O", "4c", 0.0517, 0.5333, 0.2454], ["O", "4c", 0.0629, 0.4119, 0.9144], ["O", "4c", 0.0633, 0.75, 0.6813], ["O", "4c", 0.07, 0.8637, 0.2253], ["O", "4c", 0.1181, 0.7105, 0.8587], ["O", "4c", 0.1305, 0.8771, 0.4067], ["O", "4c", 0.1408, 0.3125, 0.1587], ["O", "4c", 0.2362, 0.4805, 0.6831], ["O", "4c", 0.2504, 0.0558, 0.0012]], "relaxed_in": "r²SCAN", "starting_structure": "a measured one from the Crystallography Open Database"}, "values": {"band_gap_by_QSGW_in_eV": 9.51, "least_direct_gap_by_QSGW_in_eV": 9.67}, "notes_on_the_results": {"notes": ["Band gap by QSGW: 9.51 eV, indirect, from the zone-boundary point k = (0.5, 0.5, 0) to Γ. The least direct gap is 9.67 eV, at Γ. Here k is in the reciprocal axes of the conventional cell.", "Between the two edge states HSE06 gives a gap of 6.11 eV, one step of GW from it gives 8.18 and QSGW gives 9.51."], "on_the_method": {"caveats": ["The numerical error is about ±0.18 eV, its largest part from the first step's extrapolations."], "uncertainty_of_the_calculation": {"band gap": "0.18 eV"}}}, "run_times": {"this_calculation": ["Our DFT code, G₀W₀@HSE06 quasiparticle energies with their ground state (44 atoms, 4 k-points, 1,350 bands, 100 eV screening cutoff): 2.5 min on 16 vCPUs (Intel Xeon).", "Our DFT code, G₀W₀@HSE06 quasiparticle energies with their ground state (44 atoms, 15 k-points, 1,350 bands, 100 eV screening cutoff): 1.9 min on 60 vCPUs (AMD EPYC).", "Our DFT code, G₀W₀@r²SCAN quasiparticle energies with their ground state, 2 runs (44 atoms, 2 k-points): 40 s (1,350 bands, 100 eV screening cutoff) and 93 s (1,444 bands, 105 eV screening cutoff) on 4 vCPUs (Intel Xeon).", "Our DFT code, G₀W₀@r²SCAN quasiparticle energies with their ground state (44 atoms, 2 k-points, 2,733 bands, 165 eV screening cutoff): 71 s on 16 vCPUs (Intel Xeon).", "Our DFT code, G₀W₀@r²SCAN quasiparticle energies with their ground state (44 atoms, 2 k-points, 5,295 bands, 260 eV screening cutoff): 2.1 min on 60 vCPUs (AMD EPYC).", "Our DFT code, r²SCAN single point with band energies, 2 runs (44 atoms, 24 k-points): 9 s (bands at 3 k-points) and 12 s (bands at 1 k-point) on 16 vCPUs (AMD EPYC)."]}}